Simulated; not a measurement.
{"formula": "Y5Ru2Sn", "space_group": "I4/mcm", "property": "plasma frequency and Fermi velocity", "method": {"name": "r²SCAN", "program": "The DFT code and BoltzTraP2 26.3.1", "known_error": "In our tests on 28 metals, its plasma frequencies missed the measured ones by 13% in the median and were mostly too high, most of all in the magnets Fe and FeSn, at 1.7 and 2.6 times the measured."}, "notes": ["BoltzTraP2 interpolated the bands from 2266 irreducible k-points. The sums over the Fermi surface are at 300 K, without spin–orbit coupling. The plasma frequency is Drude's, unscreened. All electrons are taken to have one mean free path λ, which isn't calculated. Correlations that make electrons heavier are left out.", "These are the figures of the magnetic order that is given, and can change much with that order."], "caution": "The crystal's structure or ground state is in some doubt; see the notes after the results.", "values": {"plasma_frequency_eV": 2.35, "rms_fermi_velocity_1e5_m_per_s": 2.63, "resistivity_times_mean_free_path_1e-16_ohm_m2": 25.6, "lowest_plasma_frequency_eV": 2.22, "highest_plasma_frequency_eV": 2.59, "resistivity_times_mean_free_path_along_best_axis_1e-16_ohm_m2": 20.6, "resistivity_times_mean_free_path_along_worst_axis_1e-16_ohm_m2": 29.0, "spin_polarisation_of_current_percent": -6}, "structure": {"cell": {"a": 7.693, "c": 13.709}, "sites": [["Y", "4c", 0, 0, 0], ["Y", "16l", 0.1601, 0.6601, 0.1336], ["Ru", "8h", 0.3611, 0.8611, 0], ["Sn", "4a", 0, 0, 0.25]], "relaxed_in": "r²SCAN", "starting_structure": "a calculated one from the Alexandria database"}, "ground_state": {"method": "r²SCAN", "program": "dft", "energy_above_hull_meV_per_atom": 22, "magnetic_order": "ferromagnetic", "kind_of_order_is_decided_in_this_method": false}, "notes_on_the_results": {"notes": ["The plasma frequency is 2.22 eV in the ab plane and 2.59 along c, with a root mean square of 2.35.", "The resistivity times λ is 29.0 × 10⁻¹⁶ Ω m² in the ab plane and 20.6 along c, with a harmonic mean of 25.6.", "The mean plasma frequency is 1.61 eV for the majority spin and 1.71 eV for the minority spin, which add in squares. In these sums the two spins have 0.43 and 0.35 states per eV and atom, with root-mean-square velocities of 2.43 and 2.86 × 10⁵ m/s. With one relaxation time, the current's spin polarisation is 6%, in favour of the minority spin.", "The remaining notes are on the crystal's structure and ground state.", "The magnetic order is undecided, since the lowest states are too close to rank with confidence. DFT often gives a metal weak moments that the real one lacks, so this one's may not be real."]}, "run_times": {"this_property": ["r²SCAN single point with band energies, 16 runs (16 atoms, 245 k-points, spin-polarised): from 38 s (bands at 27 k-points) to 2.1 min (bands at 320 k-points) on 16 vCPUs (AMD EPYC), summing to 26 min.", "BoltzTraP2, band interpolation and Boltzmann transport, 6 runs (16 atoms): from 3 s (15 bands, 27 irreducible k-points) to 53 s (16 bands, 2,266 irreducible k-points) on 4 vCPUs (AMD EPYC), summing to 79 s.", "Together these used 7.1 vCPU-hours."]}}